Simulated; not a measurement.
{"formula": "MgCo3(P2O7)2", "space_group": "P2_1/c", "property": "refractive index and optical absorption", "method": {"name": "r²SCAN+U by independent particles, moved to HSE06's gap, without excitons, local fields, phonons or spin–orbit coupling", "program": "dft", "known_error": "We have no test on magnets, and in our tests on 54 other crystals with direct gaps over 1.2 eV, it missed the refractive index measured below the gap by 3% on average."}, "notes": ["In a magnet one shift for all transitions is crude, and those within an ion's own shell, which colour many such crystals, are missing.", "The onsets share the error of HSE06's gap. In our tests on 44 magnetic insulators of 3d metals, HSE06 missed the measured gap, mostly an edge of absorption, by 0.7 eV on average, and was usually too wide.", "Coordinates of k are in the reciprocal axes of the conventional cell.", "The remaining notes are on the crystal's structure and ground state.", "In our tests on oxides, the gap in r²SCAN with a U missed measured ones by 0.5 eV on average, and was about as often too wide as too narrow.", "r²SCAN+U can choose the wrong magnetic order, or give one to a crystal that really has none."], "caution": "Some of these results are doubtful; see the notes after them.", "values": {"refractive_index_at_long_wavelengths": 1.72, "electronic_permittivity": 2.94, "refractive_index_at_589_nm": 1.73, "birefringence_at_long_wavelengths": 0.007, "birefringence_at_589_nm": 0.008, "abbe_number": 61, "onset_of_direct_absorption_at_1_per_μm_eV": 4.91, "onset_above_band_gap_eV": 0.55, "onset_of_direct_absorption_at_10_per_μm_eV": 7.03, "direct_absorption_at_589_nm_per_μm": 0, "efficiency_of_an_ideal_solar_cell_0.5_μm_thick_by_direct_absorption_percent": 0.0}, "structure": {"cell": {"a": 7.238, "b": 7.359, "c": 9.612, "beta": 113.19}, "sites": [["Mg", "2a", 0, 0, 0], ["Co", "2b", 0.5, 0, 0], ["Co", "4e", 0.3163, 0.1302, 0.4771], ["P", "4e", 0.0833, 0.0934, 0.6981], ["P", "4e", 0.3632, 0.7005, 0.1854], ["O", "4e", 0.122, 0.2413, 0.6033], ["O", "4e", 0.1317, 0.5528, 0.8308], ["O", "4e", 0.1589, 0.5957, 0.1565], ["O", "4e", 0.2063, 0.12, 0.8701], ["O", "4e", 0.3, 0.6204, 0.6012], ["O", "4e", 0.4706, 0.7103, 0.3572], ["O", "4e", 0.4753, 0.5819, 0.1154]], "relaxed_in": "r²SCAN+U (U = 2.3 eV on Co)", "starting_structure": "a calculated one from the Materials Project"}, "ground_state": {"method": "r²SCAN+U", "program": "dft", "energy_above_hull_meV_per_atom": 46, "magnetic_order": "antiferromagnetic"}, "notes_on_the_results": {"notes": ["Every transition is moved up by 1.15 eV, which makes the least direct gap 4.37 eV, as in HSE06. That is also its band gap, to within 0.02 eV.", "The transition across r²SCAN+U's least direct gap, at the zone-boundary point k = (0.5, 0.5, −0.5), is forbidden or nearly so: its Kane energy 2|p|²/m is under 0.01 eV. No transition at that point up to 3.0 eV higher has a mean Kane energy of 1 eV.", "Direct absorption that is under 1 per μm, but can still matter in a thick piece, begins at the least direct gap of 4.37 eV.", "Some polarisation reaches 1 per μm at 4.37 eV, but from 4.57 to 4.83 eV none does, and only at 4.94 eV do they all. The first polarisation lies at 9° from c and the last at 4° from a, 54° apart. In between, the strongest absorption falls back to 0.00 per μm, at 4.68 eV.", "A weaker band lies below the main absorption, and the onset at 1 per μm may be either's."]}, "run_times": {"this_property": ["HSE06 single point with band energies (44 atoms, 18 k-points, bands at 7 k-points, spin-polarised): 2.0 min on 32 vCPUs (AMD EPYC).", "r²SCAN+U single point with independent-particle optics (44 atoms, 90 k-points, 306 bands, k·p interpolation between the k-points, spin-polarised): 4.4 min on 16 vCPUs (AMD EPYC).", "r²SCAN+U single point with independent-particle optics (44 atoms, 90 k-points, 1 k-point for the optics, 93 empty bands, spin-polarised): 6.1 min on 16 vCPUs (AMD EPYC).", "Together these used 3.9 vCPU-hours."]}}